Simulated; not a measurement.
{"series": "Capture at the levels of C_Si–v_Ge in SiGe, ordered as zinc blende (the real alloy is random)", "what_changes": "the charge", "about": "These values are gathered from the members' own records, and the series may have further members that aren't given here. A pair of members is compared in the methods that have both. The methods disagree on it if two put it in opposite orders, each by more than any stated margin, and it's otherwise too close to tell if one is within that margin. Signs are counted likewise. A percentage is null where the mean size is within the margin. Agreement between methods doesn't show that they're right.", "quantities": [{"quantity": "the level above the valence band, in eV", "methods_and_checks": ["DFT, in supercells of 120 to 224 sites, with the screened hybrid HSE06, r²SCAN with 1/ε∞ of exact exchange (DD-r²SCAN), the middle-range hybrid HISS and plain r²SCAN. Each has its own band edges and its own curves, along the line between the two charges' minima. A small v is a vacancy. HSE06's levels passed their lab check, missing 55 measured ones, mostly in Si, Ge and GaN, by 0.13 eV on average (10% of the gap), while HISS's and r²SCAN's failed it. HSE06's differences within a host missed by 0.14 eV, nearly their own mean size, its only three in oxides were about 0.4 eV too shallow, and no gate oxide or silicon nitride was checked."], "members": [{"member": "(0/-1)", "note": "Its own record has further notes. The search for starts, in HSE06 or r²SCAN, met a state well under its own lowest C_Si–v_Ge(0), at this charge or another, in which the host had rearranged further or another defect had formed. That state wasn't taken as a start. The search for starts, in HSE06 or r²SCAN, met a state well under its own lowest C_Si–v_Ge(-1), at this charge or another, in which the host had rearranged further or another defect had formed. That state wasn't taken as a start.", "HSE06": 0.42, "DD-r²SCAN": 0.46, "HISS": 0.78, "r²SCAN": 0.25}, {"member": "(-1/-2)", "note": "Its own record has further notes. The search for starts, in HSE06 or r²SCAN, met a state well under its own lowest C_Si–v_Ge(-1), at this charge or another, in which the host had rearranged further or another defect had formed. That state wasn't taken as a start. The search for starts, in HSE06 or r²SCAN, met a state well under its own lowest C_Si–v_Ge(-2), at this charge or another, in which the host had rearranged further or another defect had formed. That state wasn't taken as a start.", "HSE06": 0.85, "DD-r²SCAN": 0.88, "HISS": 1.15, "r²SCAN": 0.67}], "agreement": {"margin": 0.03, "all methods": {"on_each_member's_sign": {"agree": 2, "disagree": 0}, "on_each_pair's_order": {"disagree": 0}}, "DD-r²SCAN against HSE06": {"on_each_member's_sign": {"agree": 2, "disagree": 0}, "on_each_pair's_order": {"disagree": 0}, "mean_difference": 0.035, "mean_absolute_difference_as_percent_of_the_mean_size": 5.5, "mean_absolute_difference_in_changes_between_members_as_percent_of_their_mean_size": 2.3}, "HISS against HSE06": {"on_each_member's_sign": {"agree": 2, "disagree": 0}, "on_each_pair's_order": {"disagree": 0}, "mean_difference": 0.33, "mean_absolute_difference_as_percent_of_the_mean_size": 52.0, "mean_absolute_difference_in_changes_between_members_as_percent_of_their_mean_size": 14.0}, "r²SCAN against HSE06": {"on_each_member's_sign": {"agree": 2, "disagree": 0}, "on_each_pair's_order": {"disagree": 0}, "mean_difference": -0.175, "mean_absolute_difference_as_percent_of_the_mean_size": 27.6, "mean_absolute_difference_in_changes_between_members_as_percent_of_their_mean_size": 2.3}}}, {"quantity": "the mean of the two charges' relaxation energies, in eV", "methods_and_checks": ["DFT, in supercells of 120 to 224 sites, with the screened hybrid HSE06, r²SCAN with 1/ε∞ of exact exchange (DD-r²SCAN), the middle-range hybrid HISS and plain r²SCAN. Each has its own band edges and its own curves, along the line between the two charges' minima. A small v is a vacancy. These missed their lab check: 20 in HSE06, mostly in GaN, were too large by 0.17 eV on average (53% of their mean), as an offset and not a factor, though changes within a host were good to 28%."], "members": [{"member": "(0/-1)", "note": "Its own record has further notes. DD-r²SCAN's, HISS's and r²SCAN's rest on an extended curve. In HSE06 and HISS C_Si–v_Ge(-1) changes its electronic state on the way to the conduction band, probably as its remaining hole hops to the carrier's atom.", "HSE06": 0.27, "DD-r²SCAN": 0.27, "HISS": 0.41, "r²SCAN": 0.25}, {"member": "(-1/-2)", "note": "Its own record has further notes.", "HSE06": 0.16, "DD-r²SCAN": 0.15, "r²SCAN": 0.12}]}, {"quantity": "the classical barrier to capturing an electron, in eV, where the level is in the gap and the curves give one under 2.5", "methods_and_checks": ["DFT, in supercells of 120 to 224 sites, with the screened hybrid HSE06, r²SCAN with 1/ε∞ of exact exchange (DD-r²SCAN), the middle-range hybrid HISS and plain r²SCAN. Each has its own band edges and its own curves, along the line between the two charges' minima. A small v is a vacancy. These missed their lab check: half of 16 in HSE06 were 0.12 to 2.3 eV where the measured activation energy is under 0.09, so a high one doesn't show that the real capture is slow."], "members": [{"member": "(0/-1)", "note": "Its own record has further notes. HSE06's and r²SCAN's rest on an extended curve. In HSE06 C_Si–v_Ge(-1) changes its electronic state on the way to the conduction band, probably as its remaining hole hops to the carrier's atom."}, {"member": "(-1/-2)", "note": "Its own record has further notes.", "HSE06": 0.03, "DD-r²SCAN": 0.02, "HISS": 0.0, "r²SCAN": 0.0}]}]}